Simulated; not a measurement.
{"material": "amorphous Al₂Mg₂O₅ on Ga₂AsP", "family": "amorphous insulators on silicon, germanium and other cubic channels", "design": {"channel": "Ga2AsP", "host": "Al", "guest": "Mg", "share": 0.5, "nitrogen": 0}, "what": "one cell of amorphous Al₂Mg₂O₅", "formula": "Al28Mg28O70", "method": "Quenched from the melt with the learned potential PET-MAD, which also gave the vibrations, and relaxed with its cell in r²SCAN (our DFT code). The gap with vibrations is from one snapshot, so its difference from the gap at rest is noisy. A gap is at Γ. It passes over one filled level for every 20 anions, and up to as many empty ones that are spread over fewer than ten atoms. The optical permittivity is from r²SCAN in VASP.", "check_against_measurements": {"summary": "This method failed its check, against internal photoemission from one group on 12 channels and photoemission from seven groups on silicon. Between channels, a change in the insulator's conduction edge over the channel's valence edge was 0.68 eV off (root mean square), where 0.5 was allowed and predicting no change gives 0.70. A change of insulator was 0.69 eV off for electrons, against 0.64, and 0.87 for holes, against 0.92. Without silica, both were about twice as far off as predicting no change. Against internal photoemission, the conduction edges of insulators other than silica lay 0.5 eV too low on silicon, on average, and 0.5 eV too high on germanium. Barriers for holes were 0.7 eV too high on average, and Al₂O₃'s and HfO₂'s on silicon 0.9 to 2.3 eV too high. Nine of the alloy channels weren't compared, SiGe among them. The channel's gap, which the barrier for electrons subtracts, is unchecked, as are the density, the permittivity and the bonds.", "properties": {}}, "caveats": ["By our own rule, a cell is partly crystallised if its cations' strongest Bragg peak is over half a perfect crystal's. Glassy ones have 0.15 to 0.4 of it, and some lie between.", "The hybrid's gaps of these glasses can miss those of real films by about 2 eV either way. Silica's is 9.9 eV against a measured 8.9 (Afanas'ev and Stesmans, 2000)."], "quench_ps": 14.4, "partly_crystallised": false, "density_g_cm3": 2.829, "optical_permittivity_zz": 2.67, "gap_ev": {"r2scan": 4.083, "hse06": 5.125, "dielectric_dependent_pbe0": 7.093, "dielectric_dependent_pbe0_with_vibrations": 6.702}, "cations": {"Al": {"anions_around": 4.25, "median_bond_angstrom": 1.781}, "Mg": {"anions_around": 4.643, "median_bond_angstrom": 2.037}}, "largest_force_left_ev_angstrom": 0.04, "structure_from_learned_potential": {"lattice_angstrom": [[11.455, 0.0, 0.0], [0.0, 11.455, 0.0], [0.0, 0.0, 11.455]], "sites_fractional": [["Al", 0.8683, 0.1622, 0.6721], ["Mg", 0.1763, 0.0342, 0.7432], ["Mg", 0.6568, 0.1487, 0.4513], ["O", 0.1651, 0.6485, 0.7607], ["O", 0.4704, 0.3789, 0.2398], ["O", 0.4592, 0.8777, 0.5366], ["Al", 0.3063, 0.9116, 0.5722], ["O", 0.8515, 0.6892, 0.4006], ["O", 0.0807, 0.7998, 0.3588], ["O", 0.0601, 0.84, 0.8047], ["Mg", 0.5937, 0.8015, 0.9568], ["Mg", 0.5893, 0.2364, 0.6622], ["O", 0.202, 0.1632, 0.6002], ["O", 0.3377, 0.9511, 0.7326], ["Al", 0.6374, 0.5292, 0.8799], ["Mg", 0.3394, 0.1399, 0.4675], ["Al", 0.9242, 0.231, 0.3904], ["O", 0.0404, 0.6978, 0.5729], ["Mg", 0.425, 0.7063, 0.5072], ["O", 0.3971, 0.6268, 0.1287], ["Mg", 0.8504, 0.6315, 0.8052], ["Mg", 0.4122, 0.0561, 0.8737], ["O", 0.6961, 0.297, 0.1929], ["Al", 0.8982, 0.7513, 0.5386], ["O", 0.8765, 0.4802, 0.1246], ["O", 0.9425, 0.8966, 0.006], ["O", 0.1406, 0.2437, 0.0706], ["O", 0.7774, 0.465, 0.8746], ["Mg", 0.0778, 0.8398, 0.0903], ["O", 0.3556, 0.8376, 0.1763], ["O", 0.0348, 0.0703, 0.3794], ["Al", 0.9798, 0.5769, 0.0647], ["O", 0.9525, 0.0288, 0.7019], ["Mg", 0.0216, 0.0139, 0.5421], ["O", 0.6745, 0.5542, 0.549], ["Mg", 0.8002, 0.9425, 0.6589], ["O", 0.5285, 0.1875, 0.8166], ["O", 0.0919, 0.4714, 0.0503], ["O", 0.1486, 0.9263, 0.6086], ["O", 0.0855, 0.3033, 0.4061], ["O", 0.4402, 0.5312, 0.5257], ["Al", 0.9784, 0.6926, 0.3064], ["Mg", 0.8585, 0.4748, 0.2947], ["O", 0.3087, 0.7078, 0.3652], ["Mg", 0.5152, 0.9114, 0.3644], ["Mg", 0.385, 0.7752, 0.7579], ["Al", 0.2392, 0.2723, 0.7114], ["Al", 0.5614, 0.9811, 0.584], ["O", 0.8568, 0.3707, 0.4284], ["Al", 0.8288, 0.9122, 0.1057], ["Al", 0.2134, 0.3861, 0.0763], ["Mg", 0.3582, 0.0311, 0.168], ["O", 0.619, 0.3154, 0.4409], ["O", 0.3004, 0.9748, 0.4267], ["Mg", 0.2423, 0.8625, 0.3109], ["Mg", 0.6516, 0.055, 0.8363], ["O", 0.8506, 0.2515, 0.0386], ["O", 0.3412, 0.3886, 0.9956], ["Al", 0.1367, 0.4424, 0.3617], ["O", 0.1998, 0.5021, 0.4942], ["O", 0.6774, 0.6788, 0.8618], ["Al", 0.4144, 0.7084, 0.2559], ["Al", 0.8058, 0.1903, 0.1851], ["O", 0.429, 0.7657, 0.9228], ["O", 0.8912, 0.9016, 0.2481], ["O", 0.7978, 0.14, 0.3505], ["Al", 0.0273, 0.9392, 0.3055], ["Al", 0.1008, 0.7081, 0.8837], ["O", 0.8924, 0.9041, 0.5059], ["Al", 0.9618, 0.955, 0.8589], ["Al", 0.3394, 0.7472, 0.0431], ["O", 0.3581, 0.3597, 0.6827], ["O", 0.5019, 0.1221, 0.5526], ["O", 0.8979, 0.2615, 0.7823], ["Mg", 0.9038, 0.1616, 0.9156], ["Mg", 0.1246, 0.1592, 0.2491], ["O", 0.9159, 0.5133, 0.6964], ["Mg", 0.4538, 0.471, 0.0958], ["O", 0.954, 0.1928, 0.5474], ["Al", 0.6131, 0.3718, 0.2955], ["Al", 0.1882, 0.1384, 0.9672], ["O", 0.3047, 0.0526, 0.0101], ["Mg", 0.0778, 0.5285, 0.6592], ["Mg", 0.744, 0.3918, 0.0475], ["O", 0.6285, 0.9256, 0.7128], ["O", 0.6896, 0.846, 0.0931], ["Al", 0.7276, 0.4103, 0.5051], ["O", 0.031, 0.5484, 0.3321], ["Al", 0.8345, 0.3973, 0.749], ["Al", 0.5452, 0.5457, 0.6357], ["O", 0.69, 0.5024, 0.3138], ["Al", 0.3456, 0.3108, 0.2914], ["O", 0.7568, 0.0528, 0.1264], ["Al", 0.0903, 0.263, 0.5529], ["O", 0.5471, 0.4702, 0.7695], ["O", 0.5915, 0.4649, 0.0074], ["O", 0.7292, 0.1131, 0.6308], ["O", 0.5213, 0.0087, 0.2218], ["Al", 0.6153, 0.987, 0.1058], ["O", 0.3011, 0.1662, 0.2676], ["O", 0.9911, 0.7006, 0.1559], ["Mg", 0.4457, 0.3469, 0.8525], ["O", 0.3372, 0.3122, 0.4437], ["O", 0.8182, 0.7602, 0.6712], ["O", 0.1189, 0.3584, 0.6682], ["O", 0.2288, 0.4028, 0.2375], ["Mg", 0.1759, 0.6738, 0.4624], ["O", 0.9705, 0.6437, 0.9267], ["O", 0.5081, 0.6909, 0.6694], ["O", 0.0636, 0.0716, 0.9004], ["Al", 0.1319, 0.7804, 0.6703], ["O", 0.1913, 0.7486, 0.0006], ["O", 0.5571, 0.9846, 0.9624], ["Al", 0.3338, 0.4281, 0.542], ["O", 0.1371, 0.9614, 0.2001], ["Mg", 0.984, 0.3378, 0.096], ["O", 0.2759, 0.7554, 0.5976], ["O", 0.2531, 0.1838, 0.8319], ["Mg", 0.6769, 0.6445, 0.3947], ["O", 0.6495, 0.9699, 0.4532], ["Mg", 0.7988, 0.9688, 0.3775], ["Mg", 0.6537, 0.7569, 0.711], ["O", 0.7295, 0.3465, 0.647], ["O", 0.5368, 0.7359, 0.3456], ["O", 0.8156, 0.021, 0.8646], ["O", 0.9549, 0.2402, 0.2349]]}, "structure_after_r2scan": {"lattice_angstrom": [[11.524, 0.167, -0.006], [0.167, 11.409, -0.01], [-0.006, -0.01, 11.412]], "sites_fractional": [["Al", 0.8703, 0.1644, 0.6697], ["Mg", 0.174, 0.0374, 0.7425], ["Mg", 0.6585, 0.1457, 0.4511], ["O", 0.1651, 0.6435, 0.7613], ["O", 0.4717, 0.3791, 0.2422], ["O", 0.456, 0.8789, 0.5288], ["Al", 0.3032, 0.9123, 0.5725], ["O", 0.8517, 0.6945, 0.403], ["O", 0.0807, 0.7979, 0.3576], ["O", 0.0593, 0.836, 0.8065], ["Mg", 0.592, 0.8032, 0.9581], ["Mg", 0.5913, 0.2375, 0.6571], ["O", 0.2041, 0.1639, 0.6006], ["O", 0.3386, 0.9537, 0.7305], ["Al", 0.6355, 0.5333, 0.8826], ["Mg", 0.3391, 0.1392, 0.4671], ["Al", 0.9246, 0.2216, 0.3898], ["O", 0.0423, 0.6983, 0.5735], ["Mg", 0.4257, 0.7063, 0.5068], ["O", 0.3954, 0.626, 0.1291], ["Mg", 0.8492, 0.6331, 0.8085], ["Mg", 0.4103, 0.0585, 0.8695], ["O", 0.6969, 0.3001, 0.1924], ["Al", 0.8998, 0.7536, 0.5417], ["O", 0.8765, 0.4806, 0.1252], ["O", 0.9422, 0.8968, 0.005], ["O", 0.1426, 0.2412, 0.0738], ["O", 0.7751, 0.4661, 0.875], ["Mg", 0.0761, 0.8378, 0.0911], ["O", 0.3566, 0.8388, 0.1778], ["O", 0.0302, 0.0708, 0.3782], ["Al", 0.9792, 0.5754, 0.0664], ["O", 0.9557, 0.0305, 0.7041], ["Mg", 0.0214, 0.0127, 0.5425], ["O", 0.6738, 0.5584, 0.552], ["Mg", 0.8007, 0.9468, 0.6638], ["O", 0.5274, 0.1897, 0.8122], ["O", 0.0909, 0.4676, 0.0494], ["O", 0.1474, 0.9249, 0.6128], ["O", 0.0908, 0.2996, 0.4023], ["O", 0.4394, 0.5306, 0.5314], ["Al", 0.9777, 0.6913, 0.3079], ["Mg", 0.8627, 0.4655, 0.296], ["O", 0.311, 0.7094, 0.367], ["Mg", 0.5209, 0.9068, 0.3584], ["Mg", 0.3868, 0.7782, 0.7591], ["Al", 0.2369, 0.2735, 0.712], ["Al", 0.557, 0.9784, 0.5795], ["O", 0.8583, 0.3636, 0.4312], ["Al", 0.8288, 0.9118, 0.1041], ["Al", 0.2142, 0.3826, 0.0767], ["Mg", 0.361, 0.0297, 0.1649], ["O", 0.6197, 0.3136, 0.4431], ["O", 0.2884, 0.9781, 0.4297], ["Mg", 0.2416, 0.8647, 0.3118], ["Mg", 0.6491, 0.0565, 0.8348], ["O", 0.8506, 0.2518, 0.0376], ["O", 0.3425, 0.3849, 0.9965], ["Al", 0.1376, 0.4403, 0.3612], ["O", 0.2011, 0.5026, 0.4909], ["O", 0.6763, 0.6819, 0.8608], ["Al", 0.4145, 0.7066, 0.2565], ["Al", 0.806, 0.1904, 0.1834], ["O", 0.429, 0.7681, 0.9249], ["O", 0.8917, 0.9017, 0.2465], ["O", 0.7974, 0.136, 0.3482], ["Al", 0.0259, 0.9392, 0.3038], ["Al", 0.1011, 0.7032, 0.8854], ["O", 0.8934, 0.9064, 0.5086], ["Al", 0.9629, 0.9544, 0.8581], ["Al", 0.3388, 0.748, 0.0438], ["O", 0.3536, 0.3609, 0.6856], ["O", 0.5025, 0.122, 0.5494], ["O", 0.8968, 0.2633, 0.7804], ["Mg", 0.9002, 0.1613, 0.9126], ["Mg", 0.1273, 0.1588, 0.2522], ["O", 0.9126, 0.5158, 0.6964], ["Mg", 0.4528, 0.4686, 0.0955], ["O", 0.9587, 0.191, 0.5475], ["Al", 0.6137, 0.3716, 0.2982], ["Al", 0.186, 0.135, 0.9681], ["O", 0.3054, 0.0491, 0.0076], ["Mg", 0.0737, 0.5303, 0.6602], ["Mg", 0.7454, 0.396, 0.0483], ["O", 0.6267, 0.9289, 0.709], ["O", 0.6916, 0.8473, 0.0916], ["Al", 0.727, 0.4123, 0.5014], ["O", 0.0262, 0.5432, 0.3314], ["Al", 0.832, 0.4004, 0.7469], ["Al", 0.5458, 0.5483, 0.6383], ["O", 0.695, 0.4966, 0.3269], ["Al", 0.3489, 0.3099, 0.2922], ["O", 0.7558, 0.0547, 0.1224], ["Al", 0.0908, 0.2634, 0.5505], ["O", 0.5435, 0.4756, 0.7741], ["O", 0.5939, 0.4751, 0.014], ["O", 0.7338, 0.1164, 0.6259], ["O", 0.5228, 0.0087, 0.2198], ["Al", 0.617, 0.9899, 0.1033], ["O", 0.3052, 0.1655, 0.2675], ["O", 0.9913, 0.6993, 0.1569], ["Mg", 0.4427, 0.3503, 0.8472], ["O", 0.3409, 0.312, 0.4447], ["O", 0.8197, 0.7639, 0.6741], ["O", 0.1165, 0.3603, 0.6654], ["O", 0.2311, 0.4025, 0.2372], ["Mg", 0.1795, 0.6751, 0.4637], ["O", 0.9712, 0.6418, 0.9277], ["O", 0.5096, 0.696, 0.6688], ["O", 0.0623, 0.0702, 0.9032], ["Al", 0.1331, 0.7782, 0.6727], ["O", 0.1914, 0.7458, 0.0019], ["O", 0.5565, 0.9873, 0.9607], ["Al", 0.3343, 0.4287, 0.5432], ["O", 0.1347, 0.9612, 0.1991], ["Mg", 0.9844, 0.3348, 0.0937], ["O", 0.2779, 0.7548, 0.6006], ["O", 0.2473, 0.1834, 0.8325], ["Mg", 0.681, 0.646, 0.3974], ["O", 0.6499, 0.9645, 0.4515], ["Mg", 0.7993, 0.9644, 0.378], ["Mg", 0.6553, 0.7585, 0.7077], ["O", 0.7265, 0.3511, 0.6465], ["O", 0.5381, 0.7314, 0.3433], ["O", 0.8138, 0.02, 0.8594], ["O", 0.9524, 0.2396, 0.2343]]}, "run_times": ["r²SCAN and HSE06 on the channel's crystal in our DFT code (8 atoms): 49 s on 16 vCPUs (AMD EPYC).", "melt, quench and vibrations of the glass with PET-MAD, 6 runs (126 atoms): 1,269 to 2,663 s each on 4 vCPUs (AMD EPYC, Intel Xeon).", "r²SCAN relaxation of the glass in our DFT code, 6 runs (126 atoms): 90 to 244 s each on 16 vCPUs (AMD EPYC, Intel Xeon).", "levels of the glass in our DFT code, once with HSE06 and twice with dielectric-dependent PBE0, 6 runs (126 atoms): 185 to 324 s each on 16 vCPUs (AMD EPYC).", "melt and quench of the insulator on the channel with PET-MAD, 10 runs (253 atoms): 634 to 1,503 s each on 16 vCPUs (AMD EPYC, Intel Xeon).", "r²SCAN relaxation of the stack in our DFT code, 10 runs (253 atoms): 143 to 436 s each on 16 vCPUs (AMD EPYC, Intel Xeon)."]}